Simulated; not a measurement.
{"formula": "CuZn2MnS4", "space_group": "I-42m", "property": "orbital make-up of the electronic states", "method": {"name": "r²SCAN, with Löwdin's projections of the states", "program": "our DFT code", "known_error": "In our tests on 61 crystals, our DFT code and VASP agreed within 0.05 eV on a centre and 1 point on a share nine times in ten, but another choice of orbitals often changes a share by 10 to 60% of itself, and typically moves a centre by 0.1 eV, or by 0.3 for an early metal's d and 0.7 for a metal's p."}, "notes": ["Our DFT code projects the states on free atoms' orbitals, made orthogonal by Löwdin's method, and our own script averages over energy, so counts and shares are approximate.", "A shell's centre is the mean energy of the middle 80% of its filled states, over all its element's atoms, and its marks are the means around their 10% and 90% points. Its count includes its share of the bonds, so a formally empty shell has one too.", "In our tests against measurement (in arXiv:1505.05245 and arXiv:2007.11150), r²SCAN put the d states of Zn and Cd 1.6 to 3.2 eV too high.", "Energies are from the Fermi level, and states are counted down to −12 eV, or −17 for Zn 3d and S 3p. A shell may have gaps between its marks, so its centre is a mean and needn't be a level. Weight in a distant band can pull a mark far out, and the centre too.", "Densities of states are of both spins, and are converged to about 5%, except beside narrow peaks and in dips. Those at the Fermi level are averaged over about 0.1 eV, so beside a steep edge they take in its tail.", "The rest of the states lies in shells that aren't named, such as most elements' outer s, or in no orbital, as between the atoms. Most metals' empty p shells aren't projected on, so their neighbours' counts and shares take in part of that weight.", "The remaining notes are on the crystal's structure and ground state.", "Without a U, r²SCAN can turn an insulating sulfide or selenide with moments into a metal, as r²SCAN did GaV₄S₈ in our tests, though most such metals had no gap in HSE06 either.", "r²SCAN can give a metal moments that are too large, or that the real one lacks, and can choose the wrong order."], "caution": "The crystal's structure or ground state is in some doubt; see the notes after the results.", "values": {"filled_shells": {"Cu 3d": {"electrons_per_atom": 9.6, "centre_eV": -2.12, "lower_mark_eV": -3.8, "upper_mark_eV": -0.8}, "Zn 3d": {"electrons_per_atom": 10.0, "centre_eV": -6.75, "lower_mark_eV": -7.0, "upper_mark_eV": -5.8}, "Mn 3d": {"electrons_per_atom": 5.3, "centre_eV": -2.87, "lower_mark_eV": -4.4, "upper_mark_eV": -1.0}, "S 3p": {"electrons_per_atom": 5.1, "centre_eV": -3.31, "lower_mark_eV": -5.8, "upper_mark_eV": -0.9}}, "states_at_the_fermi_level_per_eV_per_atom": 0.36, "mean_states_per_eV_per_atom_in_ranges_from_the_fermi_level": {"−1.5 to 0 eV": 0.7, "−0.3 to 0 eV": 0.3, "0 to 0.3 eV": 0.31, "0 to 1.5 eV": 0.083}, "shares_at_the_fermi_level_percent": {"S 3p": 55, "Cu 3d": 26, "Mn 3d": 13, "Zn 3d": 1, "the rest": 4}, "states_at_the_fermi_level_per_eV_per_atom_of_its_element": {"Cu 3d": 0.75, "Zn 3d": 0.016, "Mn 3d": 0.38, "S 3p": 0.4}}, "structure": {"cell": {"a": 5.304, "c": 10.976}, "sites": [["Cu", "2a", 0, 0, 0], ["Zn", "4d", 0, 0.5, 0.25], ["Mn", "2b", 0, 0, 0.5], ["S", "8i", 0.2446, 0.2446, 0.1245]], "relaxed_in": "r²SCAN", "starting_structure": "a calculated one from the Alexandria database"}, "ground_state": {"method": "r²SCAN", "program": "our DFT code", "energy_above_hull_meV_per_atom": 37, "magnetic_order": "ferromagnetic"}, "notes_on_the_results": {"notes": ["Within 1.5 eV of the Fermi level the density of states, per eV and atom and averaged over about 0.1 eV, is highest (1.16) at −1.10 eV. Within 1.5 eV of the Fermi level it is lowest (0.000) at +1.25 eV.", "The remaining notes are on the crystal's structure and ground state.", "The Mn ions lie on a symmetry axis and, by a rough count from the net moment, may have their d level partly filled. Uniform strains that split it led to no clearly lower state, but no run started from a Jahn–Teller distortion that alternates from ion to ion. So r²SCAN could have missed a gap that needs such a distortion, or an order of the orbitals or charges."]}, "run_times": {"this_property": ["Our DFT code, r²SCAN single point with density of states (8 atoms, 8×8×8 k-mesh, 14×14×14 k-mesh for the density of states, spin-polarised): 53 s on 16 vCPUs (AMD EPYC)."]}}